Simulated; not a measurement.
{"formula": "Cu2Au3Ga", "space_group": "Cmmm", "property": "optical response and colour of a metal", "method": {"name": "r²SCAN", "program": "dft", "known_error": "In our tests on 21 metals, its reflectance near 633 nm missed the measured one by 4 percentage points in the median, but by 19 to 28 in copper, TiN and AuAl₂, and in an earlier test by 38 in VN."}, "notes": ["The spectrum is that of independent particles, without local fields or spin–orbit coupling. The free electrons' damping isn't calculated, but taken as 0.1 eV. The transitions between bands are smeared by 0.1 eV, and their lifetimes, which would smooth peaks and dips, are left out.", "A reflectance is a flat surface's at normal incidence, and the colour is that of its mirror reflection in daylight. They and ε are means over polarisations. The film is free-standing and has that mean ε, and the sunlight is AM1.5G. The sphere is far smaller than the wavelength, and a value for a range is a mean over photon energy.", "r²SCAN puts the filled d bands of Cu and Au too high, so any transitions from them begin too low, in a true metal by some tenths of an eV.", "The lowest plasmon is taken as the first energy at which ε₁ rises through zero with an ε₂ under 2, or under 5 if that zero is sharp."], "values": {"unscreened_plasma_energy_of_free_electrons_eV": 8.03, "least_unscreened_plasma_energy_over_polarisations_eV": 7.87, "polarisation_of_plasmon_and_onset": "none, as they are those of the mean ε", "lowest_plasmon_eV": null, "interband_onset_eV": null, "reflectance_percent": {"450 nm": 53, "550 nm": 61, "633 nm": 81, "650 nm": 83}, "permittivity_at_633_nm": {"ε1": -12, "ε2": 5.7}, "interband_ε2": {"0.5 eV": 83, "0.75 eV": 31, "1 eV": 13, "1.25 eV": 7.2, "1.5 eV": 5.5, "2 eV": 5.0, "3 eV": 9.0, "5 eV": 5.4}, "plasmonic_quality_−ε1/ε2_at_633_nm": 2.2, "colour_CIELAB": {"L*": 84, "a*": 9, "b*": 11, "C*": 14}, "sunlight_absorbed_by_an_opaque_piece_percent": 21, "daylight_through_a_10_nm_film_percent": 44, "width_of_hyperbolic_range_eV": 0.0, "absorption_of_a_small_sphere_in_water_um2_per_um3": {"400 to 700 nm": 25, "700 to 1350 nm": 1.3}, "mean_interband_ε2_from_800_to_2500_nm": 22}, "structure": {"cell": {"a": 4.34, "b": 13.092, "c": 6.396}, "sites": [["Cu", "2a", 0, 0, 0], ["Cu", "2d", 0, 0, 0.5], ["Cu", "4i", 0, 0.3315, 0], ["Au", "4l", 0, 0.5, 0.2373], ["Au", "8n", 0, 0.167, 0.2482], ["Ga", "4j", 0, 0.3428, 0.5]], "relaxed_in": "r²SCAN", "starting_structure": "a calculated one from the Alexandria database"}, "ground_state": {"method": "r²SCAN", "program": "dft", "energy_above_hull_meV_per_atom": 43, "magnetic_order": "none"}, "notes_on_the_results": {"notes": ["The free electrons' plasma energy is 8.03 eV (8.0 along a, 7.9 along b and 8.2 along c). The mean ε₁ first rises through zero at 10.55 eV, but with an ε₂ of 2.5 that is too damped to count as a plasmon. With such a loss a zero counts only if its width is under a fifth of its energy, and this one's width is more than that energy. The mean ε has no plasmon up to 22 eV.", "Up to 8 eV, the mean ε₂ of the transitions between bands has a local peak of 9.2 at 2.8 eV. It is already over 1 at 0.3 eV, the lowest energy that is looked at, so no onset is given.", "At 633 nm, depending on the polarisation, it reflects 79% along a, 80% along b and 83% along c, a contrast of 4 points.", "The absorption of a small sphere of it in water has no strong, clear peak between 0.5 and 5 eV, but rises to 77 μm² per μm³ by 5 eV. The sphere's plasmon needs ε₁ near −3.5 and a small ε₂."]}, "run_times": {"this_property": ["r²SCAN single point with independent-particle optics (12 atoms, 320 k-points, 80-point k-mesh for the optics, 167 bands, k·p interpolation between the k-points): 2.6 min on 4 vCPUs (Intel Xeon)."]}}